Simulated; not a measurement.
{"film": "Mo", "face": "Mo(321)", "precursor": "MoH2Cp2", "co_reactants": ["O2", "H2"], "abbreviations": {"CpH": "cyclopentadiene, C5H6", "Cp": "cyclopentadienyl, C5H5"}, "about": "A calculated cycle of thermal atomic layer deposition (ALD), in growth on one face of the film itself, so it says nothing of nucleation on another material. Its values are calculated, and use a measurement only where they say so. The precursor and the process may never have been tried, and volatility wasn't calculated. * marks an adsorbed species, (g) a gas and (s) a solid. Formulas show which atoms are joined, and no multiple bonds.", "caveat": "In rev-vdW-DF2's tests of this slab with Cl, CO and an adatom, a finer k-mesh than the energies' moved an energy of adsorption by up to 0.02 eV (0.9%), a wider cell (where the site was the same) by 0.010 eV (0.5%), and more held layers by 0.007 eV (0.4%), where the percentages are of those energies' mean size.", "series": ["Thermal ALD on Mo(321) with O2 and then H2, in which the metal's precursor changes", "Thermal ALD on Mo(321) from MoH2Cp2, in which the co-reactant changes", "Thermal ALD from MoH2Cp2 and O2 and then H2, in which the film or its face changes"], "conditions": "MoH2Cp2 at 10 Pa for 2 s, then O2 at 100 Pa for 10 s, then H2 at 100 Pa for 10 s, each followed by 5 s in vacuum.", "method": {"slab": "The slab was cut from the crystal at rev-vdW-DF2's lattice (a = 3.149 Å), and is 8.2 Å thick, with its lowest 45% of atoms held. It has narrow (110) terraces, between close-packed steps.", "dft": "Plane-wave PAW DFT in our DFT code. Each adsorbed fragment and each step was calculated alone on a slab about 11 to 14 Å wide. Learned potentials proposed poses and paths, and rev-vdW-DF2 gave the structures and the adsorbates' harmonic vibrations. r²SCAN+rVV10, optB88-vdW and RPBE are single points on those. optB88-vdW is close kin to rev-vdW-DF2, so their agreement shows little. RPBE has no dispersion, and can leave a molecule unbound on those structures, which acts as a false barrier to its landing, so its kinetics means little for bulky precursors.", "network": "The steps were listed by rule: the loss of each ligand, the scissions of small fragments, chosen transfers of H and of ligands, and the ways to volatile products. A step outside that list may be faster. A metal complex or silane that any of our cycles doses is taken only in the pose in which it lands, even where a step makes it on the face. Some have a form that is lower by 0.2 to about 2 eV, so such a step can be far too slow. A larger ligand breaks down only by the one or two routes that a rough search with the learned potential PET-MAD found easiest, and takes H in one order. That choice matters: for one Ru precursor, adding other cycles' carbon fragments cut the growth 7 to 600 times, and the precursor's own deposition thousands of times.", "rates": "Harmonic transition-state theory, on the adsorbates' own modes less a saddle's lowest, with those under 50 cm⁻¹ raised to that, and ideal gases with their full entropy. There's no tunnelling, and equivalent paths count once. Diffusion and a molecule's landing in its adsorbed state are assumed to have no barrier. An atom joins or leaves a solid, with no barrier, as a bare adatom. On a flat face a lone one usually lies well above the solid, so the last ligand may leave more easily at a real step or island. A metal atom can also do so with one of the face's O, as at a kink, and in a further run with one halogen. Either can give etching, which may or may not be real. Where DFT's layers of a compound film's own elements, or of Al or Zn, gather into islands, atoms also pass straight between those and the solids, which can speed etching as well as growth, though a step's values are a lone adatom's. Other atoms first have to leave theirs.", "simulation": "Our own mean-field rate equations, with 15 sites a nm² and nothing fitted to measurements, ran from the clean face for up to 100 cycles. Residues can go on building up for thousands, so even a growth that isn't marked as still changing may later fall, or stop. By-products never return, one with a metal, Si or B but no C or H leaves no faster than its vapour pressure in that functional allows (where it isn't also a reactant, and the calculated solids and 100 Pa of O2 can make it up; RPBE's is often many powers of ten above the others', and can give false etching), and the face keeps its structure. In a cycle, residues stay on top and block the face, and a solid that their chemical potentials favour is only noted. The precursor was also run by itself, on the steps that all its cycles on this face share, and once more with its metal's carbides, nitrides, oxides and phosphides free to grow and one atomic layer of the film within reach. Any carbon of its own can also become graphite, with no barrier, in a third such run, and in no other. In those three its own O, and its N except on a nitride, are crowded as its other fragments are. No other solid has a surface of its own, so the model can miss the growth of an oxide that ends a real window. The cycles ended sooner only where they repeated exactly, or were very slow to integrate. Any others are marked as still changing if their deposit varied by over 5% plus 0.005 atoms a nm² in the last 30, unless they swing. A swing's mean can depend on the time steps. The cycles' time steps are five times shorter than usual here. Bare foreign adatoms that are under 1e-20 a site name no solid, unless the face also holds islands of them, or bare carbon chains.", "crowding": "A fragment's binding weakens as in DFT's layers of it, or of one with the same two or more atoms other than H, and steeply beyond the densest, which a small cell can make too sharp for a large ligand. Any other, and NH3, is raised by the layer's spreading pressure times its van der Waals footprint, and if it's volatile by at most its binding. Any attraction in DFT's layers is left out, unless single atoms gather into islands. A gas with a calculated vapour pressure counts as volatile above 1e-4 Pa, a sharp switch that can itself start or stop the growth. Only this cycle's own layers lend their curves, so another cycle on this face may crowd the same fragment differently. A molecule that may lie on top of the layer takes almost no room, so one that evaporates slowly can pile up past a layer. A metal complex's saddle is raised as its reactants are, and any other by the mean of its two sides. There are no hydrogen bonds between unlike species, so NH3 and H2O are hindered too much. In 5678 of our rev-vdW-DF2 calculations of a fragment or a saddle in a layer of another, made after this rule was chosen, the mean rise was 0.52 eV, and 0.80 eV by this rule, whose mean error was 0.50 eV (77% of the rises' mean size). 40% of those layers were of O, CO, Cl or F, and 75% on pure metals. A full layer can jam, since a step's products need their whole size in it, which can give a false lack of growth. Growth can be very sensitive to those sizes: making one residue 7% smaller cut one cycle's a hundredfold, and giving fragments that differ only in H their own sizes, in place of one, moved some onsets by over 200 K, in several functionals alike. The model also assumes that H crowds only H, that bare metal atoms crowd only each other, that a co-reactant's own O, N, halogen, Si, B, Al or Zn species crowd only each other (but for O beside a halide or oxide precursor), and that all the rest crowd each other. In DFT's layers those groups do crowd each other. The assumption stands in for a real layer's defects and for reactions on top of it, so the groups' amounts can add up to more than a real face holds. One further run has a single group. Where a layer was calculated in two cells, and its lone fragment binds more strongly in the wider one than in the narrower, that gain is left out, as is any smaller repulsion."}, "checks_against_measurements": ["This model missed our pass mark against published processes (70% of each outcome right, and temperatures within 50 K, better than guessing their median and 75% in order). So did an earlier version, whose cases guided its changes. It ran at its own doses, on flat faces, and is fitted to no case, but wasn't built blind to any. Growth counted, self-limited or not, at any temperature that the paper tried, unless one foreign solid stayed favoured. The figures are rev-vdW-DF2's. Its new cases are too few for a pass. Of 6 processes that grew the metal, it grew it in 3, but all of those are just old cases with one more dose. In 6 that grew an oxide or a nitride, it grew no metal, but nothing else either. For 7 precursors, its temperatures of decomposition were a mean 219 K from the published ones (42% of the absolute temperature; +162 K with its sign), or 120 K (23%; +40 K) if their carbon can become graphite, against 85 K for guessing their median. Many of the published ones are only upper bounds, and one is disputed. On the old cases, which are no test of the changes, it grew the metal in 19 of the 24 that did (RPBE in 4, and rev-vdW-DF2 in 2 if every adsorbate crowds every other), and wrongly in 3 of the 11 that didn't. It was off by 78 K (16%; +58 K) in 18 lowest reported temperatures of growth, against 47 K for guessing, and by 267 K (50%; +255 K) in 8 of decomposition, or 126 K (24%; +37 K) with graphite, against 86 K. Temperatures outside 50 to 650 °C count as those ends, and without graphite 9 of the 15 precursors didn't decompose below 650 °C. Most of the processes that grew the metal burn the ligands of Ru, Rh or Ir, and none confirms the model's growth from a chloride, or of a silicide or an aluminide.", "Against the tabulated enthalpies of 26 whole reactions of 12 precursors (halides, carbonyls and RuO₄), for each molecule of precursor, the mean absolute error was 1.57 eV (47% of the mean size) in rev-vdW-DF2, 1.59 (47%) in r²SCAN+rVV10, 1.94 (57%) in optB88-vdW and 1.76 (52%) in RPBE. Every one was too far uphill in every method, so the methods' spread doesn't show this error. VASP repeated three of them in all but RPBE, and was a further 0.05 to 0.36 eV uphill (2% to 13% of the error). In rev-vdW-DF2, 93 differences between them of over 0.3 eV (5.1 on average) were 15% off, and 95% had the right sign. So rev-vdW-DF2 missed our pass mark (0.5 eV and 15%). For 3 that burn two precursors' ligands, the mean absolute error was 5.53 eV (8.9% of the mean size) in rev-vdW-DF2, 4.46 (7.1%) in r²SCAN+rVV10, 5.67 (9.1%) in optB88-vdW and 4.88 (7.8%) in RPBE. So rev-vdW-DF2 missed our pass mark (the same).", "Against 15 barriers of small molecules on Ru, Rh, Ir and NiAl, derived from measurements (three are those of functionals that match molecular beams, one of them RPBE), the mean absolute error was 0.41 eV (46% of the mean size) in rev-vdW-DF2, 0.50 (55%) in r²SCAN+rVV10, 0.35 (39%) in optB88-vdW and 0.16 (18%) in RPBE. On average rev-vdW-DF2 put the 7 from the gas 0.56 eV (77%) too low, the 5 splittings on the surface 0.29 eV (31%) too low and the 3 recombinations 0.28 eV (22%) too high. In rev-vdW-DF2, 29 differences between them of over 0.2 eV (0.87 on average) were 58% off, and 86% had the right sign. So rev-vdW-DF2 missed our pass mark (0.2 eV and 25%, with differences under 50% off and 85% right in sign). RPBE met it. Trends between faces are barely tested. No measured case had a halogen, a precursor or a large ligand, or was on Mo or a silicide.", "Against 9 binding energies of H, O and small molecules on Ru, Rh and Ir, derived from measurements, the mean absolute error was 0.33 eV (29% of the mean size) in rev-vdW-DF2, 0.49 (43%) in r²SCAN+rVV10, 0.33 (29%) in optB88-vdW and 0.29 (25%) in RPBE. In rev-vdW-DF2, all of them were too strong. RPBE's error is mostly that of NH₃ and two alkanes, which it binds too weakly or not at all. In rev-vdW-DF2, 7 differences between them of over 0.2 eV (0.61 on average) were 25% off, and 100% had the right sign. So rev-vdW-DF2 missed our pass mark (0.2 eV and 25%, with differences under 50% off and 85% right in sign). Trends between faces are barely tested. No measured case had a halogen, a precursor or a large ligand, or was on Mo or a compound."], "this_network": {"fragments": 74, "steps": {"with a saddle": 128, "with no saddle on their lowest proposed path": 3, "with an estimated top": 6, "left out for want of a value": 1}, "layers": 13, "left_out": ["MoH2Cp2* + H* → MoHCp2* + H2*"]}, "how_steps_are_given": "Each functional's list is the reaction energy and the barrier (electronic, in eV), and log10 of the rate constant per second at 200, 300 and 400 °C. All are for the bare face, and count from reactants that lie apart, so crowding changes them. A rate is the constant times each reactant's coverage, and a landing's is for one site at its dose's pressure. The bonds and the prefactor are rev-vdW-DF2's, and the prefactor goes with the electronic barrier at 300 °C. The lists of fastest steps rank only scissions, chosen transfers and desorption, and not additions or most other reverse steps, which may be faster.", "cycle": {"simulation": "rev-vdW-DF2's at 350 °C", "outcome": "self-limited growth", "its last cycle's balance for each Mo atom, to two figures, without traces but with side reactions, which an endless supply of gas can make huge": "MoH2Cp2(g) + 8.2 O2(g) → Mo(s) + 0.088 CpH(g) + 6.1 CO2(g) + 3.5 CO(g) + 5 H2(g) + 0.71 H2O(g)", "route": "One closed route along that cycle's net flows, for one unit of Mo. Others run beside it, so its net reaction needn't be the balance. On balance this route takes up no H2.", "net": {"reaction": "MoH2Cp2(g) + 10 O2(g) → Mo(s) + 10 CO2(g) + 6 H2(g)", "electronic energy, and free energy at 200, 300 and 400 °C with each gas at 1 bar, in eV": {"rev-vdW-DF2": [-40.46, -43.71, -44.26, -44.83], "r²SCAN+rVV10": [-39.61, -42.85, -43.41, -43.98], "optB88-vdW": [-40.76, -44.01, -44.56, -45.13], "RPBE": [-40.15, -43.39, -43.94, -44.52]}, "agreement": "The functionals agree on the sign at 300 °C, where they differ by up to 1.15 eV, or 3% of its mean size.", "by_other_methods": {"about": "Enthalpy at 298 K, partly from measurement. The gases and the solid's free atoms are in each method, in Gaussians, with rev-vdW-DF2's vibrations. The atoms condense by their elements' measured enthalpies of sublimation (CRC Handbook, 2000), and a compound forms from its elements in rev-vdW-DF2. It has no spin–orbit coupling, whose lowering of a heavy atom would put deposition further downhill. No rate or simulation uses it. Against the tabulated enthalpies of 12 reductions of gaseous halides and oxides by H₂, the mean absolute error was 0.46 eV (20% of the mean size) in ωB97M-V, 0.55 (23%) in ωB97M(2) and 0.35 (15%) in CCSD(T). So ωB97M-V missed our pass mark (0.5 eV and 15%). On the 26 reactions by which the slabs' methods were checked, the mean absolute error was 0.72 eV (21% of the mean size) in ωB97M-V, 0.85 (25%) in ωB97M(2) and 0.32 (9.4%) in CCSD(T). On the 3 that burn ligands, the mean absolute error was 1.68 eV (2.7% of the mean size) in ωB97M-V, 1.68 (2.7%) in ωB97M(2) and 0.32 (2.1%) in CCSD(T) (on the 1 that gave a value). No scored case had Rh or Ir.", "enthalpy_at_25_°C_eV": {"CCSD(T)": -43.29, "ωB97M-V": -42.78, "ωB97M(2)": -42.6}}}, "doses": [{"dose": "MoH2Cp2", "sum": "MoH2Cp2(g) → Mo(s) + 6 H2(g) + 5 C2*", "steps": [{"step": "MoH2Cp2(g) → MoH2Cp2*", "rev-vdW-DF2": [-4.55, 0.0, 3.7, 3.7, 3.7], "r²SCAN+rVV10": [-5.07, 0.0, 3.7, 3.7, 3.7], "optB88-vdW": [-4.32, 0.0, 3.7, 3.7, 3.7], "RPBE": [-2.2, 0.0, 3.7, 3.7, 3.7]}, {"step": "MoH2Cp2* → MoH2(Cp)* + (Cp)*", "rev-vdW-DF2": [-1.69, 0.01, 12.4, 12.5, 12.5], "r²SCAN+rVV10": [-1.85, 0.0, 12.5, 12.6, 12.6], "optB88-vdW": [-1.55, 0.0, 12.8, 12.8, 12.7], "RPBE": [-1.5, 0.0, 13.0, 13.0, 12.9], "bonds_at_the_saddle": "Mo–C 2.85 Å", "log10_prefactor": 12.6}, {"step": "MoH2(Cp)* → MoH(Cp)* + H*", "rev-vdW-DF2": [-0.13, 0.26, 10.7, 11.1, 11.5], "r²SCAN+rVV10": [-0.17, 0.28, 10.4, 10.9, 11.3], "optB88-vdW": [-0.17, 0.26, 10.6, 11.1, 11.4], "RPBE": [-0.21, 0.26, 10.6, 11.1, 11.4], "bonds_at_the_saddle": "Mo–H 3.14 Å", "log10_prefactor": 13.4}, {"step": "MoH(Cp)* → Mo(Cp)* + H*", "rev-vdW-DF2": [-0.07, 0.18, 12.0, 12.2, 12.4], "r²SCAN+rVV10": [-0.07, 0.18, 11.9, 12.2, 12.4], "optB88-vdW": [-0.09, 0.18, 12.0, 12.2, 12.4], "RPBE": [-0.11, 0.16, 12.2, 12.4, 12.6], "bonds_at_the_saddle": "Mo–H 2.37 Å", "log10_prefactor": 13.8}, {"step": "Mo(Cp)* → Mo(cyclo[CCHCHCHCH])* + H*", "rev-vdW-DF2": [-0.52, 0.48, 9.5, 10.2, 10.7], "r²SCAN+rVV10": [-0.58, 0.54, 8.8, 9.7, 10.2], "optB88-vdW": [-0.55, 0.51, 9.2, 9.9, 10.5], "RPBE": [-0.54, 0.54, 8.9, 9.7, 10.3], "bonds_at_the_saddle": "C–H 1.61 Å", "log10_prefactor": 14.4}, {"step": "Mo(cyclo[CCHCHCHCH])* → Mo* + cyclo[CCHCHCHCH]*", "rev-vdW-DF2": [0.09, 0.52, 6.5, 7.6, 8.4], "r²SCAN+rVV10": [0.08, 0.54, 6.3, 7.5, 8.3], "optB88-vdW": [-0.08, 0.36, 8.2, 9.0, 9.6], "RPBE": [-0.39, 0.11, 10.9, 11.3, 11.5], "bonds_at_the_saddle": "Mo–C 2.69 Å", "log10_prefactor": 12.2}, {"step": "(Cp)* → cyclo[CCHCHCHCH]* + H*", "rev-vdW-DF2": [-0.28, 0.66, 6.9, 8.0, 8.7], "r²SCAN+rVV10": [-0.35, 0.7, 6.6, 7.7, 8.4], "optB88-vdW": [-0.29, 0.69, 6.7, 7.7, 8.5], "RPBE": [-0.28, 0.68, 6.7, 7.8, 8.6], "bonds_at_the_saddle": "C–H 1.63 Å", "log10_prefactor": 13.8}, {"step": "cyclo[CCHCHCHCH]* → CHCHCHCHC*", "times": "2", "rev-vdW-DF2": [-0.5, 1.06, 3.4, 5.1, 6.3], "r²SCAN+rVV10": [-0.57, 1.11, 2.9, 4.7, 6.0], "optB88-vdW": [-0.32, 1.24, 1.4, 3.5, 4.9], "RPBE": [0.07, 1.59, -2.3, 0.4, 2.3], "bonds_at_the_saddle": "C–C 1.92 Å", "log10_prefactor": 14.4}, {"step": "CHCHCHCHC* → CHCHC* + C2H2*", "times": "2", "rev-vdW-DF2": [-0.55, 0.79, 5.2, 6.6, 7.6], "r²SCAN+rVV10": [-0.65, 0.81, 5.0, 6.4, 7.4], "optB88-vdW": [-0.61, 0.78, 5.3, 6.7, 7.6], "RPBE": [-0.88, 0.73, 5.9, 7.2, 8.1], "bonds_at_the_saddle": "C–C 1.94 Å", "log10_prefactor": 13.6}, {"step": "CHCHC* → CHC* + CH*", "times": "2", "rev-vdW-DF2": [-0.34, 0.89, 4.5, 6.1, 7.2], "r²SCAN+rVV10": [-0.42, 0.95, 3.9, 5.5, 6.7], "optB88-vdW": [-0.24, 1.05, 2.9, 4.7, 6.0], "RPBE": [-0.14, 1.14, 2.0, 3.9, 5.4], "bonds_at_the_saddle": "C–C 1.87 Å", "log10_prefactor": 13.9}, {"step": "C2H2* → CHC* + H*", "times": "2", "rev-vdW-DF2": [-0.31, 0.71, 7.3, 8.4, 9.2], "r²SCAN+rVV10": [-0.37, 0.75, 6.9, 8.1, 8.9], "optB88-vdW": [-0.28, 0.79, 6.4, 7.7, 8.6], "RPBE": [-0.19, 0.89, 5.4, 6.8, 7.9], "bonds_at_the_saddle": "C–H 1.55 Å", "log10_prefactor": 14.6}, {"step": "CHC* → C2* + H*", "times": "4", "rev-vdW-DF2": [-0.21, 0.73, 6.6, 7.7, 8.6], "r²SCAN+rVV10": [-0.31, 0.73, 6.5, 7.7, 8.5], "optB88-vdW": [-0.24, 0.76, 6.2, 7.4, 8.3], "RPBE": [-0.24, 0.77, 6.1, 7.3, 8.2], "bonds_at_the_saddle": "C–H 1.43 Å", "log10_prefactor": 14.1}, {"step": "CH* → C* + H*", "times": "2", "rev-vdW-DF2": [-0.18, 0.76, 6.0, 7.2, 8.1], "r²SCAN+rVV10": [-0.26, 0.78, 5.8, 7.1, 8.0], "optB88-vdW": [-0.19, 0.8, 5.6, 6.9, 7.9], "RPBE": [-0.2, 0.76, 6.0, 7.2, 8.1], "bonds_at_the_saddle": "C–H 1.55 Å", "log10_prefactor": 13.9}, {"step": "2 C* → C2*", "rev-vdW-DF2": [-0.3, 1.32, -0.6, 1.9, 3.6], "r²SCAN+rVV10": [-0.34, 1.4, -1.5, 1.1, 3.0], "optB88-vdW": [-0.32, 1.34, -0.8, 1.7, 3.5], "RPBE": [-0.36, 1.28, -0.1, 2.2, 3.9], "bonds_at_the_saddle": "C–C 1.97 Å", "log10_prefactor": 13.5}, {"step": "2 H* → H2*", "times": "6", "rev-vdW-DF2": [1.09, 1.13, 1.6, 3.8, 5.3], "r²SCAN+rVV10": [1.22, 1.23, 0.1, 2.6, 4.3], "optB88-vdW": [1.1, 1.15, 1.4, 3.6, 5.1], "RPBE": [1.1, 1.13, 1.5, 3.7, 5.2], "bonds_at_the_saddle": "H–H 1.11 Å", "log10_prefactor": 13.7}, {"step": "H2* → H2(g)", "times": "6", "rev-vdW-DF2": [0.44, 0.44, 10.3, 11.0, 11.5], "r²SCAN+rVV10": [0.57, 0.57, 8.9, 9.9, 10.5], "optB88-vdW": [0.41, 0.41, 10.6, 11.3, 11.8], "RPBE": [0.27, 0.27, 12.1, 12.5, 12.8], "log10_prefactor": 14.9}, {"step": "Mo* → Mo(s)", "reaction_energy_eV": {"rev-vdW-DF2": -0.52, "r²SCAN+rVV10": -0.58, "optB88-vdW": -0.5, "RPBE": -0.5}}]}, {"dose": "O2", "sum": "10 O2(g) + 5 C2* → 10 CO2(g)", "steps": [{"step": "O2(g) → O2*", "times": "10", "rev-vdW-DF2": [-3.82, 0.0, 5.2, 5.1, 5.1], "r²SCAN+rVV10": [-3.92, 0.0, 5.2, 5.1, 5.1], "optB88-vdW": [-3.86, 0.0, 5.2, 5.1, 5.1], "RPBE": [-3.13, 0.0, 5.2, 5.1, 5.1]}, {"step": "O2* → 2 O*, with no saddle by assumption", "times": "10", "note": "Many starts of O2* fell apart as they relaxed on the learned potential PET-MAD, so the simulation lets it split and rejoin with no saddle, beside any path that has one. DFT didn't test that.", "reaction_energy_eV": {"rev-vdW-DF2": -4.68, "r²SCAN+rVV10": -4.94, "optB88-vdW": -4.68, "RPBE": -4.44}}, {"step": "C2* + O* → CCO*", "times": "5", "rev-vdW-DF2": [1.62, 1.89, -7.2, -3.7, -1.3], "r²SCAN+rVV10": [1.78, 2.08, -9.2, -5.4, -2.7], "optB88-vdW": [1.64, 1.9, -7.4, -3.8, -1.4], "RPBE": [1.56, 1.85, -6.9, -3.4, -1.0], "bonds_at_the_saddle": "C–O 1.71 Å", "log10_prefactor": 12.9}, {"step": "CCO* → CO* + C*", "times": "5", "rev-vdW-DF2": [0.04, 0.85, 4.3, 5.8, 6.9], "r²SCAN+rVV10": [0.06, 0.98, 2.9, 4.7, 6.0], "optB88-vdW": [0.04, 0.85, 4.3, 5.8, 6.9], "RPBE": [0.0, 0.85, 4.3, 5.9, 6.9], "bonds_at_the_saddle": "C–C 1.98 Å", "log10_prefactor": 13.3}, {"step": "C* + O* → CO*", "times": "5", "rev-vdW-DF2": [1.35, 1.9, -6.9, -3.4, -0.9], "r²SCAN+rVV10": [1.5, 2.06, -8.6, -4.8, -2.1], "optB88-vdW": [1.36, 1.9, -6.9, -3.4, -0.9], "RPBE": [1.21, 1.83, -6.2, -2.8, -0.4], "bonds_at_the_saddle": "C–O 1.81 Å", "log10_prefactor": 13.3}, {"step": "CO* + O* → CO2*", "times": "10", "rev-vdW-DF2": [1.21, 1.62, -5.1, -2.0, 0.1], "r²SCAN+rVV10": [1.28, 1.73, -6.2, -3.0, -0.7], "optB88-vdW": [1.2, 1.6, -4.9, -1.9, 0.2], "RPBE": [1.24, 1.69, -5.8, -2.6, -0.4], "bonds_at_the_saddle": "C–O 1.65 Å", "log10_prefactor": 12.2}, {"step": "CO2* → CO2(g)", "times": "10", "rev-vdW-DF2": [2.07, 2.07, -5.6, -1.8, 0.9], "r²SCAN+rVV10": [2.34, 2.34, -8.4, -4.1, -1.1], "optB88-vdW": [2.05, 2.05, -5.3, -1.5, 1.1], "RPBE": [1.08, 1.08, 5.0, 7.0, 8.3], "log10_prefactor": 16.5}]}]}, "competing_reactions": {"fastest_steps_of_each_reactant_and_ligand": {"MoH2Cp2*": [{"step": "MoH2Cp2* → MoHCp2* + H*", "rev-vdW-DF2": [-1.11, 0.08, 12.9, 12.9, 12.9], "r²SCAN+rVV10": [-1.23, 0.06, 13.0, 13.0, 13.0], "optB88-vdW": [-1.01, 0.16, 11.9, 12.1, 12.2], "RPBE": [-0.83, 0.1, 12.6, 12.6, 12.7], "bonds_at_the_saddle": "Mo–H 2.17 Å", "log10_prefactor": 13.5}, {"step": "MoH2Cp2* → MoH2(Cp)* + (Cp)*", "values": "as above"}, {"step": "MoH2Cp2* → MoH2(cyclo[CCHCHCHCH])(Cp)* + H*", "rev-vdW-DF2": [-1.48, 0.39, 9.5, 9.9, 10.2], "r²SCAN+rVV10": [-1.65, 0.44, 9.0, 9.5, 9.8], "optB88-vdW": [-1.28, 0.57, 7.5, 8.3, 8.8], "RPBE": [-0.88, 0.81, 5.0, 6.2, 7.0], "bonds_at_the_saddle": "C–H 1.58 Å", "log10_prefactor": 13.3}, {"step": "MoH2Cp2* → MoH2Cp2(g)", "rev-vdW-DF2": [4.55, 4.55, -32.3, -23.6, -17.6], "r²SCAN+rVV10": [5.07, 5.07, -37.7, -28.1, -21.4], "optB88-vdW": [4.32, 4.32, -29.7, -21.5, -15.8], "RPBE": [2.2, 2.2, -7.2, -2.9, 0.0], "log10_prefactor": 16.4}], "O2*": [{"step": "O2* → 2 O*", "note": "Its lowest proposed path had no saddle. Any further barrier is the height of a pose on that path over the lowest one.", "rev-vdW-DF2": [-4.68, 0.0, 13.0, 13.1, 13.1], "r²SCAN+rVV10": [-4.94, 0.0, 13.0, 13.1, 13.1], "optB88-vdW": [-4.68, 0.0, 13.0, 13.1, 13.1], "RPBE": [-4.44, 0.0, 13.0, 13.1, 13.1], "log10_prefactor": 13.1}, {"step": "O2* → O2(g)", "rev-vdW-DF2": [3.82, 3.82, -23.7, -16.7, -11.8], "r²SCAN+rVV10": [3.92, 3.92, -24.7, -17.6, -12.6], "optB88-vdW": [3.86, 3.86, -24.1, -17.1, -12.1], "RPBE": [3.13, 3.13, -16.4, -10.7, -6.7], "log10_prefactor": 16.9}], "H2*": [{"step": "H2* → 2 H*", "rev-vdW-DF2": [-1.09, 0.04, 13.0, 13.1, 13.1], "r²SCAN+rVV10": [-1.22, 0.01, 13.0, 13.1, 13.1], "optB88-vdW": [-1.1, 0.05, 13.0, 13.1, 13.1], "RPBE": [-1.1, 0.03, 13.0, 13.1, 13.1], "bonds_at_the_saddle": "H–H 1.11 Å", "log10_prefactor": 13.4}, {"step": "H2* → H2(g)", "values": "as above"}], "(Cp)*": [{"step": "(Cp)* → cyclo[CCHCHCHCH]* + H*", "values": "as above"}, {"step": "(Cp)* + O* → cyclo[CCHCHCHCH]* + OH*", "rev-vdW-DF2": [0.5, 1.18, 1.3, 3.3, 4.7], "r²SCAN+rVV10": [0.5, 1.25, 0.5, 2.7, 4.2], "optB88-vdW": [0.49, 1.21, 0.9, 3.0, 4.5], "RPBE": [0.38, 1.09, 2.3, 4.1, 5.4], "bonds_at_the_saddle": "C–H 1.55 Å, H–O 1.20 Å", "log10_prefactor": 13.7}]}, "the_precursor_alone": {"about": "One dose and purge of the precursor on the clean face at 400 °C, in rev-vdW-DF2's simulation.", "gases_given_off_less_taken_up_per_nm2": {"H2(g)": 7.7, "MoH2Cp2(g)": -1.3}, "left_on_each_nm2": {"C2*": 5.4, "C*": 2.0}, "one_of_its_routes": "MoH2Cp2(g) → Mo(s) + 6 H2(g) + 4 C2* + 2 C*", "steps": [{"step": "MoH2Cp2(g) → MoH2Cp2*", "values": "as above"}, {"step": "MoH2Cp2* → MoHCp2* + H*", "values": "as above"}, {"step": "MoHCp2* → MoCp2* + H*", "rev-vdW-DF2": [-0.3, 0.05, 12.5, 12.5, 12.6], "r²SCAN+rVV10": [-0.4, 0.05, 12.5, 12.5, 12.6], "optB88-vdW": [-0.3, 0.04, 12.6, 12.6, 12.6], "RPBE": [-0.33, 0.03, 12.6, 12.6, 12.7], "bonds_at_the_saddle": "Mo–H 2.43 Å", "log10_prefactor": 12.9}, {"step": "MoCp2* → Mo(Cp)* + (Cp)*", "rev-vdW-DF2": [-0.48, 0.27, 10.6, 11.0, 11.3], "r²SCAN+rVV10": [-0.46, 0.29, 10.4, 10.8, 11.2], "optB88-vdW": [-0.51, 0.29, 10.3, 10.8, 11.1], "RPBE": [-0.66, 0.31, 10.2, 10.7, 11.0], "bonds_at_the_saddle": "Mo–C 3.16 Å", "log10_prefactor": 13.4}, {"step": "Mo(Cp)* → Mo(cyclo[CCHCHCHCH])* + H*", "values": "as above"}, {"step": "Mo(cyclo[CCHCHCHCH])* → Mo* + cyclo[CCHCHCHCH]*", "values": "as above"}, {"step": "(Cp)* → cyclo[CCHCHCHCH]* + H*", "values": "as above"}, {"step": "cyclo[CCHCHCHCH]* → CHCHCHCHC*", "times": "2", "values": "as above"}, {"step": "CHCHCHCHC* → CHCHC* + C2H2*", "times": "2", "values": "as above"}, {"step": "CHCHC* → CHC* + CH*", "times": "2", "values": "as above"}, {"step": "C2H2* → CHC* + H*", "times": "2", "values": "as above"}, {"step": "CHC* → C2* + H*", "times": "4", "values": "as above"}, {"step": "CH* → C* + H*", "times": "2", "values": "as above"}, {"step": "2 H* → H2*", "times": "6", "values": "as above"}, {"step": "H2* → H2(g)", "times": "6", "values": "as above"}, {"step": "Mo* → Mo(s)", "values": "as above"}]}, "by_thermodynamics": {"about": "Each reactant's most favourable overall reaction by itself or with the film, whatever its rate, among the calculated solids and this network's gases, by rev-vdW-DF2's free energy at 300 °C.", "MoH2Cp2": {"reaction": "19 Mo(s) + MoH2Cp2(g) → 10 Mo2C(s) + 6 H2(g)", "electronic energy, and free energy at 200, 300 and 400 °C with each gas at 1 bar, in eV": {"rev-vdW-DF2": [-7.08, -11.15, -11.71, -12.3], "r²SCAN+rVV10": [-6.01, -10.07, -10.64, -11.23], "optB88-vdW": [-6.64, -10.7, -11.27, -11.86], "RPBE": [-4.25, -8.32, -8.88, -9.47]}, "agreement": "The functionals agree on the sign at 300 °C, where they differ by up to 2.83 eV, or 27% of its mean size."}, "O2": {"reaction": "Mo(s) + O2(g) → MoO2(s)", "electronic energy, and free energy at 200, 300 and 400 °C with each gas at 1 bar, in eV": {"rev-vdW-DF2": [-6.27, -5.32, -5.13, -4.94], "r²SCAN+rVV10": [-6.48, -5.53, -5.34, -5.15], "optB88-vdW": [-6.56, -5.61, -5.42, -5.23], "RPBE": [-5.19, -4.23, -4.04, -3.86]}, "agreement": "The functionals agree on the sign at 300 °C, where they differ by up to 1.38 eV, or 28% of its mean size."}, "H2": "none"}, "decomposition_in_the_gas": {"method": "Single points in Gaussian bases in our DFT code, on PBE0-D3(BJ) structures, for the single steps that a search with the learned potential OrbMol-v2 found likeliest. Saddles have transition-state theory's rates, and bonds that break without one a ceiling, from rejoining at every collision. The rates are for 10 Pa of the vapour in 100 Pa of N2, and are forward ones alone, so less is lost where the products rejoin. Surfaces, chains and routes of several steps aren't counted, and can be far faster. Against 5 measured rates of silanes' and aluminium alkyls' eliminations at high pressure, the rates were off by a mean factor of 18.1 in ωB97M-V, 19.8 in PBE0-D3(BJ) and 86.0 in r²SCAN-D4. As free-energy barriers, in ωB97M-V, 8 differences between them of over 0.2 eV (0.68 on average) were 29% off, and 100% had the right sign. So ωB97M-V missed our pass mark (tenfold, with differences under 50% off and 85% right in sign). No transition metal's rate was checked, nor the slowing at low pressure. These rates aren't in the simulation.", "MoH2Cp2": {"fastest_at_400_°C": "MoH2Cp2 → MoCp2 + H2", "doubts": ["Some of these results are doubtful; see the notes after them."], "log10 of a ceiling on the calculated channels' forward rate per second at 200, 300 and 400 °C": {"ωB97M-V": [-1.3, 1.6, 3.7], "PBE0-D3(BJ)": [-1.9, 1.2, 3.3], "r²SCAN-D4": [-2.4, 0.8, 3.0], "ωB97M(2)": [-4.0, -0.6, 1.8]}, "notes_on_the_results": {"doubts": ["The fastest channel, MoH2Cp2 → MoCp2 + H2, needs a change of spin, so its real rate may be lower by many powers of ten.", "CCSD(T)'s barrier of MoH2Cp2 → MoCp2 + H2 isn't given, as its restricted orbitals can't hold opposed spins."]}}, "O2": {"fastest_at_400_°C": "O2 → 2 O", "log10 of a ceiling on the calculated channels' forward rate per second at 200, 300 and 400 °C": {"ωB97M-V": [-48.3, -38.7, -32.0], "PBE0-D3(BJ)": [-49.1, -39.4, -32.5], "r²SCAN-D4": [-51.4, -41.2, -34.1], "ωB97M(2)": [-47.9, -38.4, -31.7], "CCSD(T)": [-45.8, -36.6, -30.2]}}, "H2": {"fastest_at_400_°C": "H2 → 2 H", "log10 of a ceiling on the calculated channels' forward rate per second at 200, 300 and 400 °C": {"ωB97M-V": [-39.8, -31.6, -25.8], "PBE0-D3(BJ)": [-38.0, -30.1, -24.5], "r²SCAN-D4": [-39.4, -31.3, -25.6], "ωB97M(2)": [-39.8, -31.6, -25.8], "CCSD(T)": [-40.2, -31.9, -26.1]}}}}, "simulated_growth": {"about": "Simulated every 25 °C. Growth is the metal's atoms a nm² in the last cycle, and counts from 0.15. It's unlimited, as in chemical vapour deposition, if it's over 30 or if a dose of the precursor by itself still deposits over a quarter as much after 200 to 1,900 s of it, on the shared steps, which lack any traps or routes that this cycle's add. That deposit may then still be changing, by tenfold or more. What one reactant deposits otherwise is named at about that share, and etching is a net loss of the metal. Such rates assume an endless supply of gas. Self-limited growth needn't be saturated, since the cycle may clear the residues that stop a reactant by itself. A window is where growth is self-limited, the metal's share of the deposit is within 9 at.% of the film's, the precursor doesn't go on depositing with its residues, and no foreign solid is named. One is named only if it's favoured at the end of every dose (in unlimited growth, of the precursor's), among the elements and the incomplete set of compounds, nearly all binary, that were calculated. The face also has to hold over one atom a nm² of each of its foreign elements, even if only in whole ligands, so a solid may be favoured within a window too. Of several, the one that gains most for each of its atoms is named, though another may be more stable. Where the cycles swing, and no solid passes that test in all of them, one that passes it in over half of them is named. All four functionals put every checked deposition from a halide, a carbonyl or RuO4 too far uphill, by about half of its enthalpy's mean size, so a lack of growth, or etching, may be false even where they agree.", "doubt": "In the model all sites are alike, and each fragment and top has the best place that was found, so on this face every site can act as the step's edge, and the terraces have no paths of their own. As the precursor lands, a ligand already lets go of much of its hold on the metal, so its binding includes that, and its first barriers aren't those of the whole molecule. Whether a search finds such a form is partly chance, and can make similar precursors' binding differ by over 2 eV. The precursor's carbon has no sink in the model's main runs, so any that stays shuts the face, and limits the growth by assumption. A lack of deposition by the precursor alone, or a window's upper end, is therefore no sign that it's stable. In the other limit, if its carbon can also become graphite with no barrier, which may be too easy, the precursor alone first goes on depositing at 150 °C in rev-vdW-DF2. Only bare C atoms and chains become graphite, so any other fragments can jam the face, and delay that by over 100 K. MoO3 leaves as fast as its vapour pressure in the model allows at 300 to 375 °C in RPBE. That rate is an upper bound, and the pressure can be several powers of ten off, so any etching, onset or end of growth there is unsure. At 100 °C in rev-vdW-DF2 the cycles don't settle, but swing, and their mean is given. Such swings need the model's uniform layer, and may not be real. Up to 400 °C the film is etched as MoO3 in only some functionals (350 to 400 °C in RPBE), so that may be their error. At 350 °C that gas's vapour pressure is about 1e-16 Pa in rev-vdW-DF2, 1e-20 Pa in r²SCAN+rVV10, 1e-17 Pa in optB88-vdW and 1e-5 Pa in RPBE. Near or below the simulated amounts of O*, DFT's layers rebuild the face or react, so their saturation is unsure, and a real face may go on reacting. Whether rev-vdW-DF2 has a window rests on which adsorbates are assumed to crowd each other.", "rev-vdW-DF2": {"outcomes": {"50 to 75 °C": "no growth of Mo, with solid MoO2 favoured", "100 to 250 °C": "self-limited growth, with solid MoO2 favoured", "275 to 650 °C": "self-limited growth"}, "°C": [100, 150, 200, 300, 350, 400], "Mo in a cycle": [0.6, 1.6, 1.9, 2.0, 2.0, 2.0, 1.8], "Mo from the precursor alone, with no sink for its carbon": [0, 0, 0, 0, 0, 0, 0], "Mo from the precursor alone, if its residues can form solids, and its carbon graphite, with no barrier": [0, 3.0, 3.3, 12, 180, 140000, 130000], "where_the_layer_swings_from_cycle_to_cycle_so_that_the_last_ones'_mean_is_given": "100 °C", "C left in broken ligands by its first dose": [15, 16, 16, 16, 15, 13, 13], "at_75_°C_where_the_cycles_give_no_growth": {"left_on_each_nm2": {"O*": 22, "H*": 11, "CHCHC*": 2.0, "MoO(Cp)*": 0.96}}}, "r²SCAN+rVV10": {"outcomes": {"50 to 125 °C": "no growth of Mo, with solid MoO2 favoured", "150 to 325 °C": "self-limited growth, with solid MoO2 favoured", "350 to 650 °C": "self-limited growth"}, "°C": [100, 150, 200, 300, 350, 400], "Mo in a cycle": [0, 1.6, 1.9, 1.9, 1.9, 1.9], "Mo from the precursor alone, with no sink for its carbon": [0, 0, 0, 0, 0, 0, 0], "Mo from the precursor alone, if its residues can form solids, and its carbon graphite, with no barrier": [0, 0, 3.0, 3.3, 10, 110, 1100], "C left in broken ligands by its first dose": [15, 16, 16, 16, 15, 14, 13], "at_125_°C_where_the_cycles_give_no_growth": {"left_on_each_nm2": {"O*": 22, "H*": 11, "CHCHC*": 3.0, "CCO*": 2.3}, "most_limiting_step": "CCO* → CO* + C*, in the dose and purge of H2. Its barrier on the bare face is 0.98 eV. Made ten times faster both ways, it raises the growth a few cycles later from -6.2e-06 to 0.83, the most of 31 tried that pile up no residue. "}}, "optB88-vdW": {"outcomes": {"50 to 75 °C": "no growth of Mo, with solid MoO2 favoured", "100 to 275 °C": "self-limited growth, with solid MoO2 favoured", "300 to 650 °C": "self-limited growth"}, "°C": [100, 150, 200, 300, 350, 400], "Mo in a cycle": [0.38, 0.21, 2.0, 2.1, 2.1, 1.9, 1.9], "Mo from the precursor alone, with no sink for its carbon": [0.021, 0, 0, 0, 0, 0, 0], "Mo from the precursor alone, if its residues can form solids, and its carbon graphite, with no barrier": [0.0068, 0, 3.0, 3.6, 17, 210, 2000], "C left in broken ligands by its first dose": [10, 16, 16, 16, 16, 16, 15], "at_75_°C_where_the_cycles_give_no_growth": {"left_on_each_nm2": {"O*": 22, "H*": 10, "MoO(Cp)*": 1.7, "CHCHO*": 0.82}, "most_limiting_step": "Mo(Cp)* → Mo* + (Cp)*, in the dose and purge of MoH2Cp2. Its barrier on the bare face is 0.25 eV. Made ten times faster both ways, it raises the growth a few cycles later from 8e-08 to 8e-07, the most of 30 tried that pile up no residue. Over the last 20 of 200 more cycles the mean growth is 2.5e-07 with that haste, and 2.6e-08 without. It makes a bare adatom, which real growth may not need."}}, "RPBE": {"outcomes": {"50 to 225 °C": "no growth of Mo, with solid Mo4O11 favoured", "275 to 325 °C": "self-limited growth", "350 to 650 °C": "etching"}, "°C": [100, 150, 200, 300, 350, 400], "Mo in a cycle": [0, 0, 0, 1.2, -1.9], "Mo from the precursor alone, with no sink for its carbon": [0, 0, 0, 0, 0, 0, 0], "Mo from the precursor alone, if its residues can form solids, and its carbon graphite, with no barrier": [0, 0, 0.043, 1.0, 6.6, 67, 500], "C left in broken ligands by its first dose": [12, 12, 13, 12, 12, 12, 12], "at_225_°C_where_the_cycles_give_no_growth": {"left_on_each_nm2": {"MoO3*": 3.7, "MoO(Cp)*": 2.2, "O*": 1.9, "H*": 0.085}, "most_limiting_step": "The face is still slowly filling with C, of which the doses remove less than they bring."}}, "rev-vdW-DF2, if every adsorbate crowds every other": {"50 to 100 °C": "no growth of Mo, with solid MoO2 favoured", "125 to 250 °C": "no growth of Mo, with solid C favoured", "275 to 650 °C": "no growth of Mo, with solid MoO2 favoured"}}, "one_simulated_cycle": {"about": "Cycle 5 of rev-vdW-DF2's simulation at 350 °C, on each nm². Only the largest amounts are given.", "doses": [{"dose": "MoH2Cp2", "gases_given_off_less_taken_up": {"H2(g)": 11, "CO(g)": 6.4, "MoH2Cp2(g)": -2.0, "CO2(g)": 0.31, "CpH(g)": 0.17}, "left_after_its_purge": {"O*": 12, "C2*": 4.8, "C*": 2.6, "MoO2*": 0.29}}, {"dose": "O2", "gases_given_off_less_taken_up": {"O2(g)": -16, "CO2(g)": 12, "CO(g)": 0.41}, "left_after_its_purge": {"O*": 20, "MoO3*": 0.29}}, {"dose": "H2", "gases_given_off_less_taken_up": {"H2(g)": -1.4, "H2O(g)": 1.4}, "left_after_its_purge": {"O*": 19, "MoO3*": 0.27}}]}, "simulated_window_up_to_400_°C": {"rev-vdW-DF2": "275 to 400 °C", "r²SCAN+rVV10": "350 to 400 °C", "optB88-vdW": "300 to 400 °C", "RPBE": "275 to 325 °C", "agreement": "All have one, but no temperature is in all of them.", "rev-vdW-DF2, if every adsorbate crowds every other": "none", "rev-vdW-DF2, if the steps whose tops weren't found have no barrier": "275 to 400 °C", "what the precursor's own deposition leaves of each window if its carbon can also become graphite with no barrier": {"rev-vdW-DF2": "none", "r²SCAN+rVV10": "none", "optB88-vdW": "none", "RPBE": "none"}, "caveat": "Within rev-vdW-DF2's window, a long dose of the precursor by itself favours solid C. It might go on decomposing on that solid, which the model can't show, so a real window may end far lower.", "solids_within_a_cycle": "At 350 °C rev-vdW-DF2 favours solid C after MoH2Cp2, by 0.66 eV an atom; and MoO2 after O2, by 1.55 eV an atom; and MoO2 after H2, by 0.41 eV an atom. The model keeps such atoms on top, for another dose to remove, so a real film may be less pure, or that solid.", "self-limited growth, without the window's other conditions": {"rev-vdW-DF2": "100 to 400 °C", "r²SCAN+rVV10": "150 to 400 °C", "optB88-vdW": "100 to 400 °C", "RPBE": "250 to 325 °C"}}}